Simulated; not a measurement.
{"formula": "Co2Ga3", "space_group": "P-3m1", "property": "magnetic ordering temperature, exchange couplings and magnons", "method": {"name": "r²SCAN linear response, with a classical Monte Carlo", "program": "The DFT code and UppASD 6.0.2"}, "notes": ["The spins are turned slightly, with all the electrons free to relax, and the energy is mapped on E = −Σ J e·e over pairs of unit vectors, so a positive J favours parallel spins.", "The Curie–Weiss temperature is much rougher than an ordering temperature, and can have the wrong sign where couplings compete.", "A coupling's neighbours are the number of such pairs that an atom of its first site has, on average.", "The remaining notes are on the crystal's structure and ground state.", "r²SCAN puts the magnetic metals Cr, Fe and Co too low in energy beside many of their compounds, so one that has been made can seem unstable, most of all where that element is among its competing phases.", "r²SCAN can give a metal moments that are too large, or that the real one lacks, and can choose the wrong order."], "caution": "Some of these results are doubtful; see the notes after them.", "structure": {"cell": {"a": 4.003, "c": 4.856}, "sites": [["Co", "2d", "1/3", "2/3", 0.1361], ["Ga", "1a", 0, 0, 0], ["Ga", "2d", "1/3", "2/3", 0.6363]], "relaxed_in": "r²SCAN", "starting_structure": "a calculated one from the Alexandria database"}, "values": {"curie_temperature_K": 89, "mean_field_temperature_K": 147, "curie_weiss_temperature_K": 147, "model_keeps_the_order": true, "magnon_bandwidth_meV": 335, "mean_spins_with_what_they_induce_μB": {"Co": 0.67}, "chief_couplings": [{"pair": "Co–Co", "distance_Å": 2.66, "neighbours": 3, "J_meV": 10.8}, {"pair": "Co–Co", "distance_Å": 4.0, "neighbours": 6, "J_meV": -2.0}, {"pair": "Co–Co", "distance_Å": 4.22, "neighbours": 3, "J_meV": -5.9}, {"pair": "Co–Co", "distance_Å": 4.81, "neighbours": 3, "J_meV": 5.3}, {"pair": "Co–Co", "distance_Å": 4.86, "neighbours": 2, "J_meV": 2.5}, {"pair": "Co–Co", "distance_Å": 5.82, "neighbours": 3, "J_meV": 1.7}, {"pair": "Co–Co", "distance_Å": 6.29, "neighbours": 12, "J_meV": 1.0}]}, "ground_state": {"method": "r²SCAN", "program": "dft", "energy_above_hull_meV_per_atom": 33, "magnetic_order": "ferromagnetic", "kind_of_order_is_decided_in_this_method": false}, "notes_on_the_results": {"notes": ["In this calculation it is a metal.", "All of one atom's couplings add up to: Co +38.0 meV. The model fades them out between 12 and 24 Å, and each sum is of the faded ones, though the chief couplings are given whole.", "In the model this order is stable against every small turn, so no spiral, canting or other order lies lower. But the DFT code, with all the couplings that its k-mesh gives and none faded out, warned that the order is unstable. So it is doubtful that the order holds, though the model keeps it.", "Moments this small change their size as they turn, which the model leaves out, so the temperatures may be wrong by a factor of two or more. Couplings that oppose this order cancel 62% of those that favour it. The Monte Carlo's figure is sensitive to errors in that share.", "The magnons are from linear spin-wave theory without anisotropy, and the stiffness D of ħω = Dq² is 400 meV Å², the geometric mean of three principal values that run from 360 to 490. That is an exchange stiffness A of 3.2 pJ/m. But the long waves depend too much on distant couplings for that to be given as a value. The higher magnons would be broadened by the electrons' spin flips. The model holds these small moments at a fixed size, so its magnons may be far off.", "The response is on a k-mesh of 1,470 points, with a smearing of 0.1 eV.", "A metal's distant couplings converge slowly. In our test on 142 metals of up to 16 atoms, by the force theorem, a k-mesh 1.5 times as fine, with the couplings faded out by 36 Å, changed the mean-field temperature by a median 1%. It changed those stiffnesses and magnon speeds that we would give as values by a median 3%, and one in ten by over 14%, and it reversed the order's stability against small turns in 9 of the metals.", "The remaining notes are on the crystal's structure and ground state.", "The magnetic order is undecided, since the lowest states are too close to rank with confidence."]}, "run_times": {"this_property": ["r²SCAN single point (5 atoms, 288 k-points, spin-polarised, light settings): 7 s on 4 vCPUs (AMD EPYC).", "r²SCAN single point with exchange couplings (5 atoms, 1,470 k-points, spin-polarised): 15 min on 4 vCPUs (Intel Xeon).", "UppASD, classical Heisenberg Monte Carlo temperature scan with the model's ground state and spin waves (2 spins and 1,688 couplings per cell, supercells of some thousands of spins): 6.4 min on 4 vCPUs (AMD EPYC).", "Together these used 86 vCPU-minutes."]}}